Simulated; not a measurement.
{"material": "Na₀.₅Ag₀.₅TaO₃/KTa₀.₇₅Sb₀.₂₅O₃ on KTaO₃(001)", "family": "junctions of perovskite oxides", "design": {"substrate": "KTaO3", "face": "001", "first": "Na0.5Ag0.5TaO3", "second": "KTa0.75Sb0.25O3"}, "junction": "Na₀.₅Ag₀.₅TaO₃/KTa₀.₇₅Sb₀.₂₅O₃ on KTaO₃(001)", "structure": "perovskite", "substrate": "KTaO₃", "face": "(001)", "method": {"program": "dft", "version": "0.2.0 for most permittivities and relaxations of superlattices", "settings": "PAW at 520 eV. Each layer is relaxed in r²SCAN as a strained bulk crystal. Its band edges are those of a dielectric-dependent hybrid, which is PBE0 with its share of exact exchange set once to the inverse of the layer's electronic permittivity in r²SCAN. r²SCAN adds the shifts from a finer k-mesh and from spin–orbit coupling. The potentials at the atoms of an r²SCAN superlattice line up the two layers, whose middles are held while the interfaces relax, and the barriers are the mean of its two interfaces'."}, "check_against_measurements": {"summary": "The barrier for holes was compared with five measured junctions (Schafranek et al., 2011; Treske et al., 2015; Baniecki et al., 2017; Kim et al., 2019; Hoffmann et al., 2026), which are too few for a verdict. Two of the five are photoemission values that their authors think 0.3 and 0.4 eV too small, and two more junctions were left out since laboratories disagree. Its mean error was 0.58 eV in a value, more than the measured values' mean size of 0.34 eV, and 0.43 eV in a change between two junctions, which beats predicting no change (0.73 eV) only through one of the five. Two barriers calculated as 1.1 eV were measured as 0.16 and 0.30 eV, and one calculated as −0.54 eV as 0.15 eV. HSE06, which hadn't been chosen beforehand, did better on the same five, with 0.37 eV in a value and 0.16 eV in a change. The barrier for electrons did worse than predicting no change, with a mean error of 1.2 eV on six junctions, whose values were derived from valence offsets and gaps, or from tunnelling fits that their authors call underestimates (Kim et al., 2017 and 2019; Cho et al., 2021). Alloys and the gaps are unchecked.", "properties": {"barrier for holes": {"bar": "missed, with too few cases, an error in a change of 0.43 eV, against a bar of 0.35 and 0.73 for predicting no change, and an error in a value of 0.58 eV, against a bar of 0.17", "least_change_taken_as_resolved": "0.75 eV"}}, "failed": {"barrier for electrons": "an error in a change of 0.83 eV, against a bar of 0.13 and 0.27 for predicting no change"}}, "warnings": "An alloy is one small ordered cell, the interfaces are undoped, and the atoms don't vibrate. Whether a layer could be grown, or would relax its strain, separate or take another structure, is untested. Each bulk layer keeps a centre of inversion, so a ferroelectric is calculated unpolarised. The superlattice's free planes can polarise. In five junctions with a titanate, barring their moves in the plane changed the r²SCAN line-up by up to 0.05 eV. Relaxed in the DFT code's r²SCAN, eleven alloys' lattice constants lay from 0.1% below to 0.8% above the interpolated ones, so an alloy's strains can be out by that much. Two B cations in equal amounts are in rock-salt order, whose gap may be far from a random alloy's. The layers share an AO plane at one interface and a BO₂ plane at the other, and the barriers are the mean of the two. Those planes leave no charge even where the cations' valences differ, so any electron gas is left out.", "definitions": "The barrier for electrons is the second layer's conduction edge less the first's, and that for holes is the first's valence edge less the second's. Of the four methods, the last is the result, and the only one that the check against measurements speaks of. The substrate only sets the lattice in the plane. Strain is positive under tension, against a lattice that in an alloy is interpolated linearly between calculated ones.", "barriers_from_the_first_layer_into_the_second_eV": {"r²SCAN": {"electrons": -0.088, "holes": 0.404}, "HSE06": {"electrons": -0.141, "holes": 0.405}, "dielectric-dependent hybrid": {"electrons": -0.05, "holes": 0.596}, "that hybrid with spin–orbit coupling": {"electrons": -0.037, "holes": 0.615}}, "calculated_alignment": "between straddling and staggered, as one barrier is under 0.1 eV", "layers": [{"material": "Na₀.₅Ag₀.₅TaO₃", "is_an_ordered_model_of_an_alloy": true, "strains_along_the_cell_vectors_in_the_plane_percent": [2.19, 2.19], "principal_strains_in_the_plane_percent": [2.19, 2.19], "strain_along_the_growth_percent": -0.72, "mean_bonds_A": {"Ta–O": 1.999}, "mean_B_O_B_angles_degrees": {"in the plane": 165.4, "across the plane": 158.4}, "electronic_permittivity_r2scan": 5.31, "share_of_exact_exchange": 0.188, "orbitals_of_the_edges_r2scan": {"valence": {"O 2p": 0.707, "Ag 4d": 0.291}, "conduction": {"Ta 5d": 0.999}}, "gap_eV": {"r²SCAN": 2.381, "HSE06": 3.392, "dielectric-dependent hybrid": 3.594, "that hybrid with spin–orbit coupling": 3.525}, "structure_before_relaxing_A": {"symbols": ["O", "O", "O", "O", "O", "O", "O", "O", "O", "O", "O", "O", "Ta", "Ta", "Ta", "Ta", "Na", "Ag", "Na", "Ag"], "cell": [[5.643, 0.0, 0.0], [0.0, 5.643, 0.0], [0.0, 0.0, 7.709085]], "positions": [[1.269675, 1.551825, -0.19271], [4.091175, 1.269675, 0.19271], [1.551825, 4.373325, -0.19271], [4.373325, 4.091175, 0.19271], [0.282176, 0.0, 1.927271], [2.539324, 2.8215, 1.927271], [1.269675, 1.551825, 4.047252], [4.091175, 1.269675, 3.661833], [1.551825, 4.373325, 4.047252], [4.373325, 4.091175, 3.661833], [-0.282176, 0.0, 5.781814], [3.103676, 2.8215, 5.781814], [0.0, 0.0, 0.0], [2.8215, 2.8215, 0.0], [0.0, 0.0, 3.854543], [2.8215, 2.8215, 3.854543], [2.8215, 0.0, 1.927271], [0.0, 2.8215, 1.927271], [2.8215, 0.0, 5.781814], [0.0, 2.8215, 5.781814]]}, "structure_after_relaxing_A": {"symbols": ["O", "O", "O", "O", "O", "O", "O", "O", "O", "O", "O", "O", "Ta", "Ta", "Ta", "Ta", "Na", "Ag", "Na", "Ag"], "cell": [[5.643, 0.0, 0.0], [0.0, 5.643, 0.0], [0.0, 0.0, 7.754089]], "positions": [[1.420549, 1.402381, 7.496871], [4.203429, 1.383702, 0.249354], [1.439571, 4.259298, 7.504735], [4.222451, 4.240619, 0.257218], [0.365982, 0.008407, 1.938522], [2.448361, 2.819491, 1.938522], [1.420549, 1.402381, 4.134262], [4.203429, 1.383702, 3.62769], [1.439571, 4.259298, 4.126399], [4.222451, 4.240619, 3.619827], [5.277018, -0.008407, 5.815567], [3.194639, 2.823509, 5.815567], [-0.0, 0.0, 0.0], [2.8215, 2.8215, 0.0], [-0.0, 0.0, 3.877045], [2.8215, 2.8215, 3.877045], [2.852486, -0.005956, 1.938522], [-0.028748, 2.817998, 1.938522], [2.790514, 0.005956, 5.815567], [0.028748, 2.825002, 5.815567]]}}, {"material": "KTa₀.₇₅Sb₀.₂₅O₃", "is_an_ordered_model_of_an_alloy": true, "strains_along_the_cell_vectors_in_the_plane_percent": [0.16, 0.16], "principal_strains_in_the_plane_percent": [0.16, 0.16], "strain_along_the_growth_percent": -0.11, "mean_bonds_A": {"Ta–O": 1.993, "Sb–O": 1.994}, "mean_B_O_B_angles_degrees": {"in the plane": 180.0, "across the plane": 180.0}, "electronic_permittivity_r2scan": 4.54, "share_of_exact_exchange": 0.22, "orbitals_of_the_edges_r2scan": {"valence": {"O 2p": 1.0}, "conduction": {"Ta 5d": 1.0}}, "gap_eV": {"r²SCAN": 2.696, "HSE06": 3.656, "dielectric-dependent hybrid": 4.14, "that hybrid with spin–orbit coupling": 4.103}, "structure_before_relaxing_A": {"symbols": ["O", "O", "O", "O", "O", "O", "O", "O", "O", "O", "O", "O", "Ta", "Ta", "Ta", "Sb", "K", "K", "K", "K"], "cell": [[5.643, 0.0, 0.0], [0.0, 5.643, 0.0], [0.0, 0.0, 7.959374]], "positions": [[1.269675, 1.551825, -0.199001], [4.091175, 1.269675, 0.199001], [1.551825, 4.373325, -0.199001], [4.373325, 4.091175, 0.199001], [0.282126, 0.0, 1.989843], [2.539374, 2.8215, 1.989843], [1.269675, 1.551825, 4.178688], [4.091175, 1.269675, 3.780686], [1.551825, 4.373325, 4.178688], [4.373325, 4.091175, 3.780686], [-0.282126, 0.0, 5.96953], [3.103626, 2.8215, 5.96953], [0.0, 0.0, 0.0], [2.8215, 2.8215, 0.0], [0.0, 0.0, 3.979687], [2.8215, 2.8215, 3.979687], [2.8215, 0.0, 1.989843], [0.0, 2.8215, 1.989843], [2.8215, 0.0, 5.96953], [0.0, 2.8215, 5.96953]]}, "structure_after_relaxing_A": {"symbols": ["O", "O", "O", "O", "O", "O", "O", "O", "O", "O", "O", "O", "Ta", "Ta", "Ta", "Sb", "K", "K", "K", "K"], "cell": [[5.643, 0.0, 0.0], [0.0, 5.643, 0.0], [1e-05, 6e-05, 7.958269]], "positions": [[1.410871, 1.410938, 7.958254], [4.23211, 1.410855, 1.8e-05], [1.4109, 4.232205, 7.958251], [4.232139, 4.232122, 1.5e-05], [5.2e-05, -1.9e-05, 1.98956], [2.821517, 2.821475, 1.988603], [1.409897, 1.409876, 3.979139], [4.233169, 1.409929, 3.979123], [1.409841, 4.233131, 3.979147], [4.233113, 4.233184, 3.97913], [5.642958, 7.9e-05, 5.968709], [2.821492, 2.821585, 5.969667], [-0.0, 0.0, -0.0], [2.8215, 2.8215, -0.0], [5e-06, 3e-05, 3.979135], [2.821505, 2.82153, 3.979135], [2.821522, 1.1e-05, 1.987233], [2e-05, 2.821507, 1.987224], [2.821487, 4.9e-05, 5.971036], [-1e-05, 2.821553, 5.971045]]}}], "superlattice": {"thicknesses_A": {"KTa₀.₇₅Sb₀.₂₅O₃": 21.9, "Na₀.₅Ag₀.₅TaO₃": 25.2}, "atoms_held": [1, 3, 6, 8, 11, 14, 17, 20, 23, 26, 29, 31, 34, 36, 39, 42, 45, 48, 51, 53, 56, 59, 63, 66, 70, 73, 76, 79, 82, 85, 89, 92, 95, 98, 102, 105, 108, 111, 115, 118], "structure_before_relaxing_A": {"symbols": ["O", "O", "O", "O", "O", "O", "O", "O", "O", "O", "O", "O", "O", "O", "O", "O", "O", "O", "O", "O", "O", "O", "O", "O", "O", "O", "O", "O", "O", "O", "O", "O", "O", "Ta", "Ta", "Ta", "Ta", "Ta", "Ta", "Ta", "Ta", "Sb", "Sb", "Sb", "K", "K", "K", "K", "K", "K", "K", "K", "K", "K", "K", "O", "O", "O", "O", "O", "O", "O", "O", "O", "O", "O", "O", "O", "O", "O", "O", "O", "O", "O", "O", "O", "O", "O", "O", "O", "O", "O", "O", "O", "O", "O", "O", "O", "O", "O", "O", "O", "O", "O", "Ta", "Ta", "Ta", "Ta", "Ta", "Ta", "Ta", "Ta", "Ta", "Ta", "Ta", "Ta", "Ta", "Na", "Na", "Na", "Ag", "Ag", "Ag", "Na", "Na", "Na", "Na", "Ag", "Ag", "Ag"], "cell": [[5.643, 0.0, 0.0], [0.0, 5.643, 0.0], [2.8e-05, 0.000165, 47.086029]], "positions": [[1.410889, 1.411043, 47.086014], [1.410871, 1.410938, 7.958254], [1.410881, 1.410998, 15.916523], [4.23212, 1.410915, 7.958287], [4.23213, 1.410975, 15.916556], [1.410918, 4.23231, 47.086011], [1.4109, 4.232205, 7.958251], [1.41091, 4.232265, 15.91652], [4.232149, 4.232182, 7.958284], [4.232159, 4.232242, 15.916553], [5.2e-05, 5.642981, 1.98956], [6.2e-05, 4.1e-05, 9.947829], [7.2e-05, 0.000101, 17.906098], [2.821517, 2.821475, 1.988603], [2.821527, 2.821535, 9.946872], [2.821537, 2.821595, 17.905141], [1.409897, 1.409876, 3.979139], [1.409907, 1.409936, 11.937408], [1.409917, 1.409996, 19.895677], [4.233169, 1.409929, 3.979123], [4.233179, 1.409989, 11.937392], [4.233189, 1.410049, 19.895661], [1.409841, 4.233131, 3.979147], [1.409851, 4.233191, 11.937416], [1.409861, 4.233251, 19.895685], [4.233113, 4.233184, 3.97913], [4.233123, 4.233244, 11.937399], [4.233133, 4.233304, 19.895668], [5.642958, 7.9e-05, 5.968709], [5.642968, 0.000139, 13.926978], [2.821492, 2.821585, 5.969667], [2.821502, 2.821645, 13.927936], [2.821512, 2.821705, 21.886205], [0.0, -0.0, -0.0], [1e-05, 6e-05, 7.958269], [2e-05, 0.00012, 15.916538], [2.82151, 2.82156, 7.958269], [2.82152, 2.82162, 15.916538], [5e-06, 3e-05, 3.979135], [1.5e-05, 9e-05, 11.937404], [2.5e-05, 0.00015, 19.895673], [2.821505, 2.82153, 3.979135], [2.821515, 2.82159, 11.937404], [2.821525, 2.82165, 19.895673], [2.821522, 1.1e-05, 1.987233], [2.821532, 7.1e-05, 9.945502], [2.821542, 0.000131, 17.903771], [2e-05, 2.821507, 1.987224], [3e-05, 2.821567, 9.945493], [4e-05, 2.821627, 17.903762], [2.821487, 4.9e-05, 5.971036], [2.821497, 0.000109, 13.929305], [5.64299, 2.821553, 5.971045], [5.643, 2.821613, 13.929314], [5.64301, 2.821673, 21.887583], [1.420577, 1.402546, 23.566544], [1.420577, 1.402546, 31.320633], [1.420577, 1.402546, 39.074722], [4.203456, 1.383867, 24.073116], [4.203456, 1.383867, 31.827205], [4.203456, 1.383867, 39.581294], [4.203429, 1.383702, 0.249354], [1.439598, 4.259463, 23.574408], [1.439598, 4.259463, 31.328497], [1.439598, 4.259463, 39.082586], [4.222479, 4.240784, 24.08098], [4.222479, 4.240784, 31.835069], [4.222479, 4.240784, 39.589158], [4.222451, 4.240619, 0.257218], [0.366009, 0.008572, 25.762284], [0.366009, 0.008572, 33.516373], [0.366009, 0.008572, 41.270462], [2.448388, 2.819656, 25.762284], [2.448388, 2.819656, 33.516373], [2.448388, 2.819656, 41.270462], [1.420577, 1.402546, 27.958024], [1.420577, 1.402546, 35.712113], [1.420577, 1.402546, 43.466202], [4.203457, 1.383867, 27.451452], [4.203457, 1.383867, 35.205541], [4.203456, 1.383867, 42.95963], [1.439598, 4.259463, 27.950161], [1.439599, 4.259463, 35.70425], [1.439598, 4.259463, 43.458339], [4.222479, 4.240784, 27.443589], [4.222479, 4.240784, 35.197678], [4.222479, 4.240784, 42.951767], [5.277046, 5.634758, 21.88524], [5.277046, 5.634758, 29.639329], [5.277046, 5.634758, 37.393418], [5.277046, 5.634758, 45.147507], [3.194667, 2.823674, 29.639329], [3.194667, 2.823674, 37.393418], [3.194667, 2.823674, 45.147507], [2.7e-05, 0.000165, 23.823762], [2.7e-05, 0.000165, 31.577851], [2.7e-05, 0.000165, 39.33194], [2.821527, 2.821665, 23.823762], [2.821527, 2.821665, 31.577851], [2.821528, 2.821665, 39.33194], [2.8215, 2.8215, -0.0], [2.7e-05, 0.000165, 27.700807], [2.7e-05, 0.000165, 35.454896], [2.7e-05, 0.000165, 43.208985], [2.821527, 2.821665, 27.700807], [2.821528, 2.821665, 35.454896], [2.821527, 2.821665, 43.208985], [2.852513, 5.637209, 25.762284], [2.852513, 5.637209, 33.516373], [2.852514, 5.637209, 41.270462], [5.61428, 2.818163, 25.762284], [5.61428, 2.818163, 33.516373], [5.61428, 2.818163, 41.270462], [2.790542, 0.006121, 21.88524], [2.790542, 0.006121, 29.639329], [2.790542, 0.006121, 37.393418], [2.790542, 0.006121, 45.147507], [0.028775, 2.825167, 29.639329], [0.028775, 2.825167, 37.393418], [0.028775, 2.825167, 45.147507]]}, "structure_after_relaxing_A": {"symbols": ["O", "O", "O", "O", "O", "O", "O", "O", "O", "O", "O", "O", "O", "O", "O", "O", "O", "O", "O", "O", "O", "O", "O", "O", "O", "O", "O", "O", "O", "O", "O", "O", "O", "Ta", "Ta", "Ta", "Ta", "Ta", "Ta", "Ta", "Ta", "Sb", "Sb", "Sb", "K", "K", "K", "K", "K", "K", "K", "K", "K", "K", "K", "O", "O", "O", "O", "O", "O", "O", "O", "O", "O", "O", "O", "O", "O", "O", "O", "O", "O", "O", "O", "O", "O", "O", "O", "O", "O", "O", "O", "O", "O", "O", "O", "O", "O", "O", "O", "O", "O", "O", "Ta", "Ta", "Ta", "Ta", "Ta", "Ta", "Ta", "Ta", "Ta", "Ta", "Ta", "Ta", "Ta", "Na", "Na", "Na", "Ag", "Ag", "Ag", "Na", "Na", "Na", "Na", "Ag", "Ag", "Ag"], "cell": [[5.643, 0.0, 0.0], [0.0, 5.643, 0.0], [2.8e-05, 0.000165, 47.086029]], "positions": [[1.413026, 1.390733, 46.971869], [1.410871, 1.410938, 7.958254], [1.409866, 1.41449, 15.904246], [4.23212, 1.410915, 7.958287], [4.230825, 1.414572, 15.920466], [1.404147, 4.222042, 47.012832], [1.4109, 4.232205, 7.958251], [1.409757, 4.23488, 15.908916], [4.232149, 4.232182, 7.958284], [4.230867, 4.234858, 15.924677], [0.050752, 5.652764, 1.988766], [6.2e-05, 4.1e-05, 9.947829], [0.025948, 0.014141, 17.900941], [2.763711, 2.802536, 2.004751], [2.821527, 2.821535, 9.946872], [2.790007, 2.819882, 17.901112], [1.408761, 1.408153, 4.008339], [1.409907, 1.409936, 11.937408], [1.427545, 1.402289, 19.959917], [4.234929, 1.408894, 3.971187], [4.233179, 1.409989, 11.937392], [4.233061, 1.415684, 19.863], [1.40911, 4.233584, 3.9981], [1.409851, 4.233191, 11.937416], [1.421398, 4.25315, 19.936718], [4.234209, 4.232959, 3.962288], [4.233123, 4.233244, 11.937399], [4.233382, 4.244698, 19.836628], [5.63493, -0.002639, 5.971208], [5.642968, 0.000139, 13.926978], [2.830927, 2.823372, 5.972131], [2.821502, 2.821645, 13.927936], [2.934194, 2.89591, 21.846252], [0.031492, 0.026556, -7.7e-05], [1e-05, 6e-05, 7.958269], [0.000619, 0.002649, 15.916028], [2.82151, 2.82156, 7.958269], [2.818265, 2.823053, 15.912485], [0.006291, 0.001532, 3.983184], [1.5e-05, 9e-05, 11.937404], [-0.015245, 0.003519, 19.892523], [2.820472, 2.82091, 3.984563], [2.821515, 2.82159, 11.937404], [2.824357, 2.827273, 19.884957], [2.828256, 0.007474, 1.997537], [2.821532, 7.1e-05, 9.945502], [2.816102, 0.005527, 17.904276], [0.013929, 2.827947, 1.99044], [3e-05, 2.821567, 9.945493], [0.001335, 2.825759, 17.901143], [2.824154, -0.000564, 5.972973], [2.821497, 0.000109, 13.929305], [5.642071, 2.822071, 5.97282], [5.643, 2.821613, 13.929314], [5.63975, 2.808866, 21.85945], [1.509655, 1.350218, 23.640293], [1.420577, 1.402546, 31.320633], [1.334623, 1.494908, 39.050383], [4.29776, 1.47592, 23.943722], [4.203456, 1.383867, 31.827205], [4.097668, 1.291968, 39.55049], [4.215903, 1.393694, 0.061363], [1.421892, 4.238293, 23.722743], [1.439598, 4.259463, 31.328497], [1.522036, 4.353307, 39.112905], [4.214978, 4.296289, 23.982424], [4.222479, 4.240784, 31.835069], [4.318207, 4.153807, 39.594573], [4.214159, 4.236387, 0.113463], [0.302211, 0.097745, 25.774282], [0.366009, 0.008572, 33.516373], [0.313717, 0.122227, 41.254924], [2.54549, 2.800091, 25.763118], [2.448388, 2.819656, 33.516373], [2.477262, 2.845076, 41.266791], [1.304344, 1.508476, 27.969885], [1.420577, 1.402546, 35.712113], [1.280528, 1.56869, 43.450052], [4.07516, 1.263781, 27.510602], [4.203457, 1.383867, 35.205541], [4.069702, 1.262975, 43.049118], [1.536793, 4.360734, 27.889239], [1.439599, 4.259463, 35.70425], [1.597203, 4.430067, 43.352501], [4.329361, 4.124567, 27.438986], [4.222479, 4.240784, 35.197678], [4.368517, 4.118026, 42.963858], [5.516676, 5.637232, 21.864451], [5.294379, 5.599218, 29.644003], [5.277046, 5.634758, 37.393418], [5.398459, 5.566784, 45.138296], [3.188091, 2.82836, 29.637861], [3.194667, 2.823674, 37.393418], [3.034226, 2.865196, 45.143433], [-0.00298, -0.05777, 23.833688], [2.7e-05, 0.000165, 31.577851], [0.014094, -0.11703, 39.323487], [2.791252, 2.753021, 23.813074], [2.821527, 2.821665, 31.577851], [2.824191, 2.698495, 39.328131], [2.882751, 2.853109, 0.012073], [-0.13982, -0.012046, 27.685986], [2.7e-05, 0.000165, 35.454896], [0.14655, 0.014789, 43.214122], [2.690887, 2.82289, 27.724381], [2.821528, 2.821665, 35.454896], [2.948247, 2.80614, 43.182575], [2.744615, 5.569071, 25.746509], [2.852513, 5.637209, 33.516373], [2.910104, 5.489607, 41.27154], [5.587125, 2.778278, 25.767677], [5.61428, 2.818163, 33.516373], [5.653641, 2.768139, 41.25785], [2.781512, -0.079356, 21.845763], [2.740143, 0.036367, 29.635448], [2.790542, 0.006121, 37.393418], [2.932519, 0.030819, 45.148472], [-0.010988, 2.832178, 29.663573], [0.028775, 2.825167, 37.393418], [0.06494, 2.875952, 45.156515]]}}, "run_times": ["r²SCAN relaxation of a strained layer in the DFT code, 4 runs (20 atoms): 32 to 137 s each on 16 vCPUs (Intel Xeon).", "r²SCAN bands and permittivity of a strained layer in the DFT code (20 atoms): 95 s on 16 vCPUs (AMD EPYC).", "r²SCAN, HSE06, dielectric-dependent hybrid and spin–orbit levels of a strained layer in the DFT code, 2 runs (20 atoms): 203 to 219 s each on 16 vCPUs (Intel Xeon).", "r²SCAN bands and permittivity of a strained layer in the DFT code (20 atoms): 654 s on 16 vCPUs (Intel Xeon).", "r²SCAN relaxation of the superlattice (120 atoms): 482 s on 16 vCPUs (Intel Xeon)."]}